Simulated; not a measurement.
{"formula": "BaCuSi", "space_group": "P2_13", "property": "electric field gradients and quadrupole couplings", "method": {"name": "r²SCAN", "program": "dft", "known_error": "In our tests on 74 crystals, 83 quadrupole couplings of various elements lay typically 10% from the measured ones, and within 25% four times in five, though small ones can be far off."}, "notes": ["The gradients are for atoms at rest. Vzz is the tensor's principal value of largest size. A coupling is the size of eQVzz/h, for the isotope's tabulated quadrupole moment Q (Stone, IAEA, INDC(NDS)-0833, 2021)."], "caution": "Some of these results are doubtful; see the notes after them.", "structure": {"cell": {"a": 6.618}, "sites": [["Ba", "4a", 0.1244, 0.1244, 0.1244], ["Cu", "4a", 0.3983, 0.3983, 0.3983], ["Si", "4a", 0.8413, 0.8413, 0.8413]], "relaxed_in": "r²SCAN", "starting_structure": "a calculated one from the Alexandria database"}, "values": {"sites": {"Ba": {"Vzz_1e21_V_per_m2": -5.72, "asymmetry": 0.0, "isotope": "137Ba", "quadrupole_coupling_size_MHz": 32.7, "highest_NQR_line_MHz": 16.3}, "Cu": {"Vzz_1e21_V_per_m2": 6.17, "asymmetry": 0.0, "Vzz_axis": "along ⟨111⟩", "isotope": "63Cu", "quadrupole_coupling_size_MHz": 32.8, "highest_NQR_line_MHz": 16.4}, "Si": {"Vzz_1e21_V_per_m2": 1.03, "asymmetry": 0.0}}}, "ground_state": {"method": "r²SCAN", "program": "dft", "energy_above_hull_meV_per_atom": 21, "magnetic_order": "none"}, "notes_on_the_results": {"notes": ["Among the atoms of Cu, Vzz lies along 4 different directions.", "By Löwdin's projections, Cu's d orbitals hold 9.69 electrons, and dxy + dx²−y² − (dxz + dyz)/2 − dz² is −0.10, with z along the axis of Vzz. These counts move charge from anions to cations, so they compare only between sites with like neighbours, and to about 0.03 electron. A positive imbalance makes Vzz more positive, but uneven p orbitals, which aren't counted, often outweigh it.", "At Ba and Si, a coarser mesh of k-points may change the gradient by up to a quarter, or by 0.04 × 10²¹ V/m² where it is small."]}, "run_times": {"this_property": ["r²SCAN single point with electric field gradients (12 atoms, 686 k-points): 17 s on 16 vCPUs (AMD EPYC).", "r²SCAN single point with electric field gradients (12 atoms, 432 k-points): 34 s on 4 vCPUs (AMD EPYC).", "r²SCAN single point (12 atoms, 432 k-points): 44 s on 4 vCPUs (AMD EPYC).", "Together these used 9.7 vCPU-minutes."]}}